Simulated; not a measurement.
{"formula": "Nb6W2Mo", "space_group": "C2/m", "property": "plasma frequency and Fermi velocity", "method": {"name": "r²SCAN", "program": "The DFT code and BoltzTraP2 26.3.1", "known_error": "In our tests on 28 metals, its plasma frequencies missed the measured ones by 13% in the median and were mostly too high, most of all in the magnets Fe and FeSn, at 1.7 and 2.6 times the measured."}, "notes": ["BoltzTraP2 interpolated the bands from 16426 irreducible k-points. The sums over the Fermi surface are at 300 K, without spin–orbit coupling. The plasma frequency is Drude's, unscreened. All electrons are taken to have one mean free path λ, which isn't calculated. Correlations that make electrons heavier are left out."], "structure": {"cell": {"a": 10.254, "b": 3.233, "c": 9.774, "beta": 107.79}, "sites": [["Nb", "4i", 0.002, 0, 0.3302], ["Nb", "4i", 0.3301, 0, 0.4405], ["Nb", "4i", 0.3334, 0, 0.1096], ["W", "4i", 0.3368, 0, 0.7829], ["Mo", "2a", 0, 0, 0]], "relaxed_in": "r²SCAN", "starting_structure": "a calculated one from the Alexandria database"}, "values": {"plasma_frequency_eV": 6.97, "rms_fermi_velocity_1e5_m_per_s": 5.77, "resistivity_times_mean_free_path_1e-16_ohm_m2": 6.49, "lowest_plasma_frequency_eV": 6.32, "highest_plasma_frequency_eV": 7.85, "resistivity_times_mean_free_path_along_best_axis_1e-16_ohm_m2": 5.12, "resistivity_times_mean_free_path_along_worst_axis_1e-16_ohm_m2": 7.93}, "ground_state": {"method": "r²SCAN", "program": "dft", "energy_above_hull_meV_per_atom": 27, "magnetic_order": "none"}, "notes_on_the_results": {"notes": ["The plasma frequency is 7.85 eV along b, 6.64 at 3° from the normal to the bc plane and 6.32 at 3° from c, with a root mean square of 6.97. On their own k-mesh, these sums have 0.96 states per eV and atom at the Fermi level.", "The resistivity times λ is 5.12 × 10⁻¹⁶ Ω m² along b, 7.09 at 4° from the normal to the bc plane and 7.93 at 4° from c, with a harmonic mean of 6.49."]}, "run_times": {"this_property": ["r²SCAN single point with band energies, 28 runs (9 atoms, 288 k-points): from 11 s (bands at 132 k-points) to 30 s (bands at 1,385 k-points) on 16 vCPUs, summing to 10 min.", "BoltzTraP2, band interpolation and Boltzmann transport, 4 runs (9 atoms, 12 bands): from 13 s (132 irreducible k-points) to 61 s (2,769 irreducible k-points) on 4 vCPUs (Intel Xeon), summing to 1.8 min.", "BoltzTraP2, band interpolation and Boltzmann transport, 2 runs (9 atoms, 12 bands): 2.0 min (7,921 irreducible k-points) and 14 min (16,426 irreducible k-points) on 32 vCPUs.", "Together these used 12 vCPU-hours."]}}